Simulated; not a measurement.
{"formula": "CsNaIn2I4", "space_group": "P2/m", "property": "Bader charges", "method": {"name": "r²SCAN+rVV10, with Bader's analysis of the density", "program": "our DFT code", "known_error": "In our tests on over 100 crystals, our DFT code's and VASP's mean charges of an element differed by 0.01 e in the median, and by about 0.3 e at most, in perchlorates, where our DFT code's match a calculation with all the electrons."}, "notes": ["A Bader charge is not an oxidation state: in a salt it's usually smaller, and in an alloy it also counts how the atoms share the space.", "Our own script averages the atoms' charges, and gives any maximum of the density on a bond between two like atoms of a non-metal or metalloid to those atoms.", "The values leave out spin–orbit coupling.", "The remaining notes are on the crystal's structure and ground state.", "The gap of a halide in r²SCAN+rVV10 is typically 25 to 35% too narrow, by our tests."], "values": {"mean_charges_e": {"Cs": 0.78, "Na": 0.89, "In": 0.64, "I": -0.74}, "mean_basin_volumes_Å3": {"Cs": 38.5, "Na": 11.8, "In": 34.0, "I": 56.9}}, "structure": {"cell": {"a": 8.567, "b": 4.92, "c": 8.715, "beta": 108.9}, "sites": [["Cs", "1a", 0, 0, 0], ["Na", "1f", 0, 0.5, 0.5], ["In", "1e", 0.5, 0.5, 0], ["In", "1g", 0.5, 0, 0.5], ["I", "2m", 0.2453, 0, 0.7274], ["I", "2n", 0.2579, 0.5, 0.2794]], "relaxed_in": "r²SCAN+rVV10", "starting_structure": "a calculated one from the Alexandria database"}, "ground_state": {"method": "r²SCAN+rVV10", "program": "our DFT code", "energy_above_hull_meV_per_atom": 96, "magnetic_order": "none"}, "run_times": {"this_property": ["Our DFT code, r²SCAN+rVV10 single point with Bader charges (8 atoms, 120 k-points): 49 s on 4 vCPUs (Intel Xeon)."]}}